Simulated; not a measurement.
{"film": "amorphous InGaZnO₄ (cooled at 270 K/ps)", "defect": "one H in an oxygen vacancy", "series": "Single H atoms in oxygen vacancies in amorphous InGaZnO₄ (cooled at 270 K/ps), from site to site", "method": "Plane-wave PAW DFT in our DFT code, at the one k-point (¼, ¼, ¼) and at the film's own fixed lattice. r²SCAN found the structures, with the middle of a smooth cutoff at 330 eV in the searches and then at 540 eV. HSE06, DD-PBE0 and HISS are single points at those structures, at 510 eV. DD-PBE0 has 1/ε∞ = 0.279 of exact exchange, by the film's calculated ε∞, and HISS is a double range-separated hybrid. An even number of electrons was relaxed without spin, and then tested for a lower magnetic state in r²SCAN, but in the hybrids only at saddles with a narrow gap. \"HSE06, relaxed\" is no single point, but has each structure converged again in HSE06. At each charge DFT relaxed starting structures about the site, and for a full shell that stayed there a learned potential proposed more. The lowest form at the site was taken, which needn't be the lowest in the cell. Where hops were searched, it then settled, step by step, into any lower minimum that it reaches with its electrons kept, either over less than 0.2 eV or, if that minimum is no hop away, by a way no higher than its lowest hop. Values are for the settled form unless they say otherwise. Only forms with the H on metal were searched, and a hydroxyl beside trapped electrons may lie lower. Further electrons count as the defect's if a metal within 4.2 Å of the H has a good share of them, so their trap may be a new bond beside it. Some starts at −1 moved metals or an O by 1 to 3 Å to make room for one, and how fast such a form arises is unknown. The learned potential followed up only the first round of those starts, and only where that gave a new or lower form. A formation energy has the Fermi level at the conduction edge, counts O from ½O₂ and H from ½H₂ at rest, and has Kumagai and Oba's correction for a charge's images. A level (q/q′) is the Fermi level at which those charges tie. Levels are counted from the same method's conduction edge in the perfect cell, with its atoms at rest, so a negative one is in the gap and a positive one in the band. That edge is at Γ, from a 2×2×2 mesh. Electrons that spread over more than a quarter of the atoms are the band's, and give no value. Atoms' shares and charges, lengths and harmonic wavenumbers are r²SCAN's. A free energy adds the ideal gas and three modes for each atom that comes or goes, and no other change in the film's vibrations or edges. To see whether the glass itself had relaxed, each full shell's form was undone, with any missing O put back in the best of up to 25 holes. A form one hop away wasn't, and may include such a gain. It's the end of one of the lowest few hops, and others may end lower. In, Ga and Zn count as bonded to O within 2.65, 2.35 and 2.5 Å, and to H within 2.45, 2.2 and 2.25. A bond to O is broken or made if it passes that by 0.15 Å on both sides. Coordinates are in Å from the O, the vacant site, the H or the middle of two H.", "film's_making": "The film is modelled by 8 cubic, periodic and stoichiometric cells of 168 atoms, with no surface and no hydrogen of their own. A learned potential cooled each from a melt, at 270 K/ps from 1,900 to 700 K, at no pressure. r²SCAN relaxed the cells to zero pressure, though a cube keeps a shear stress of about 1 GPa, and aged them: it put a vacancy (neutral, and +2) or a proton at each O, or a hydride beside each metal atom, relaxed, undid that and relaxed again, and kept any form that was over 0.04 eV lower with no O–O or metal–metal bond. A wider search can still find lower ones. A sputtered or ALD film isn't made so, and its structure may differ.", "known_errors": "At 34 sites r²SCAN's search was repeated with twice the effort and another seed. Of their 60 forms, 49 kept their energy within 0.05 eV. Seven came out lower, by up to 0.4 eV (about 30% of r²SCAN's gap), and four higher, by up to 0.75. Forms in five compositions were relaxed again in cells eight times as large, in r²SCAN at the lower cutoff and with no new search. Some bare vacancies then gave their electrons to the band, and fell by 0.4 to 1.5 eV (30% of r²SCAN's gap or more), so the small cell can hold forms that a film wouldn't. They were all three neutral ones whose filled level lay within 0.3 eV of the conduction edge, three of 13 from there to 0.7, and seven of nine at +1 within 0.6, but none of 13 deeper forms. With electrons kept at the defect, 39 levels moved by 0.05 eV (root mean square; 4% of that gap), and 81 formation energies by 0.06, but 20 others, in which more than five atoms move over 0.5 Å, by 0.18 (15%). At the same structures, 16 r²SCAN levels differed in VASP by 0.04 eV, and 40 formation energies by 0.07 (root mean squares; 3 and 5% of the gap). From each method's conduction edge, 29 levels lay on average 0.57 eV higher in r²SCAN than in the RPA with G₀W₀'s edge, and 0.40 higher in HSE06 (19 and 14% of G₀W₀'s gap). DD-PBE0's and HISS's differed from the RPA's by 2 and 5% of it (root mean squares), though their gaps are 17% wider. Those tests were made before starts that rearrange the film were added at −1. With about twice the starts, that form's energy then stayed within 0.05 eV at 11 of 16 sites, fell at two, by up to 0.7 eV (about half of r²SCAN's gap), and rose at three, by up to 0.5. In cells eight times as large, 20 forms with two electrons trapped beside one H were relaxed again too. Five of the nine whose filled level lay over r²SCAN's conduction edge or within 0.3 eV of it gave them to the band, but none of 11 deeper ones. With their electrons kept, their levels moved by 0.05 eV (root mean square; 3% of r²SCAN's gap). ", "lab_check": "We found no measured thermodynamic level or formation energy of this defect in an amorphous film, so those and their trends with composition are unchecked. In crystalline ZnO, r²SCAN makes H on an O site a shallow donor, as is observed. Five of hydrogen's harmonic wavenumbers in crystalline ZnO and In₂O₃ were 5.3% from measured ones in r²SCAN (root mean square, with the stretches' anharmonicity taken out), which just misses our bar of 5%. This defect's two were 8% low and 5% high. HSE06's gap of amorphous InGaZnO₄ is 21% under measured ones, and DD-PBE0's and HISS's are 8 to 9% over.", "cell": {"atoms": "In24 Ga24 Zn24 O96", "side_Å": 13.06, "film's_density_g/cm³": 5.75}, "site": "cell 1, site 88 (In2Ga), an O that was chosen at random, apart from its cell's others", "that_O_in_the_perfect_film": {"its_metals_(and_how_many_O_each_has)": "Ga at 1.81 Å (4 O), In at 2.07 Å (6 O), In at 2.26 Å (6 O)", "Bader_charge_e": -1.29, "electron's_potential_energy_over_the_mean_at_O_eV": 0.27, "atoms_within_3.5_Å_xyz": "O 0.00 0.00 0.00; Ga -1.26 -1.27 0.27; In -0.32 1.88 0.81; In 2.23 0.36 -0.02; O 1.04 2.53 -0.66; O 2.26 -1.75 -0.17; O 1.78 1.25 1.89; O -0.73 -2.40 1.58; O -2.73 -0.39 1.10; O -2.10 2.15 -0.37; O 2.42 0.69 -2.08; O -0.82 1.09 -2.97; O -2.34 -2.16 -0.93; In 1.16 -3.08 1.17"}, "cell's_gap_eV": {"r²SCAN": 1.52, "HSE06": 2.63, "DD-PBE0": 3.61, "HISS": 3.57, "HSE06, relaxed": 2.67}, "calculated_static_permittivity_in_the_correction": 12.3, "charges": [{"charge": "+1", "starting_structures": "23", "hydrogen_is": "H on metal", "hydrogen": [{"nearest_O_Å": 2.784, "its_metals": "Ga at 1.58 Å (3 O)", "Bader_charge_e": -0.42}], "from_the_chosen_site_Å": 0.66, "film's_change": {"furthest_move": "O by 0.62 Å", "move_over_0.5_Å": "1 O", "bonds_broken": "1 In–O"}, "atoms_within_3.5_Å_xyz": "H 0.00 0.00 0.00; Ga -0.93 -1.09 0.65; In 0.12 2.07 1.33; O -1.61 2.27 0.13; O -0.37 1.26 -2.46; O -0.18 -1.92 2.05; O -2.36 -0.23 1.56; O 1.80 1.03 2.13; In 2.90 0.54 0.45; O -2.06 -2.13 -0.34; Ga -2.01 1.57 -1.59; O 1.43 2.66 -0.16; O 2.62 -1.53 0.24; O 2.87 0.89 -1.60; O -3.00 0.07 -1.74", "H's_wavenumbers_cm⁻¹": [1825, 686, 593], "formation_energy_eV": {"r²SCAN": 2.99, "HSE06": 3.02, "DD-PBE0": 3.45, "HISS": 3.55, "HSE06, relaxed": 3.04}, "of_which_the_images'_correction_in_r²SCAN_eV": 0.11, "a_lower_form_one_hop_away": {"hop": "from H on metal to a hydroxyl", "barrier_in_r²SCAN_eV": 1.26, "formation_energy_eV": {"r²SCAN": 2.72, "HSE06": 2.76, "DD-PBE0": 3.24, "HISS": 3.56, "HSE06, relaxed": 2.77}}, "to_add_for_a_free_energy_eV": {"for its O, against 0.2 bar of O₂": {"100 °C": -0.39}, "for its H, against 0.05 bar of H₂": {"100 °C": 0.31}, "note": "Those two gases can't be in equilibrium together. In H₂, water sets a far lower potential for O, which wasn't calculated."}}, {"charge": "0", "starting_structures": "11, of which 10 gave electrons to the conduction band", "hydrogen_is": "H on metal", "hydrogen": [{"nearest_O_Å": 2.722, "its_metals": "In at 1.88 Å (5 O), Ga at 2.08 Å (3 O), In at 2.32 Å (3 O)", "Bader_charge_e": -0.4}], "trapped_electrons": {"of_the_highest_filled_level": "In with 3 O has 19% (and gains 0.51 e), Ga with 3 O has 12% (and gains 0.35 e)", "closest_of_those_metals": "In–Ga at 2.72 Å, against 3.87 in the perfect film"}, "from_the_chosen_site_Å": 0.31, "film's_change": {"furthest_move": "In by 2.84 Å", "move_over_0.5_Å": "2 In, 10 O and 2 Zn", "bonds_broken": "4 In–O, 1 Ga–O and 1 Zn–O", "bonds_made": "3 In–O and 3 Zn–O"}, "trapped_electrons'_Kohn–Sham_level_eV": {"r²SCAN": -1.03, "HSE06": -1.73, "DD-PBE0": -2.64, "HISS": -2.42}, "formation_energy_eV": {"r²SCAN": 6.22, "HSE06": 6.06, "DD-PBE0": 6.11, "HISS": 6.39}}, {"charge": "−1", "starting_structures": "66, of which 31 gave electrons to the conduction band, 5 went to another place or bonding and 1 trapped their charge elsewhere in the film", "hydrogen_is": "H on metal", "hydrogen": [{"nearest_O_Å": 2.701, "its_metals": "Ga at 1.54 Å (3 O)", "Bader_charge_e": -0.37}], "trapped_electrons": {"of_the_highest_filled_level": "In with 4 O has 29% (and gains 0.85 e), In with 4 O has 10% (and gains 0.30 e)", "closest_of_those_metals": "In–In at 2.86 Å, against 3.08 in the perfect film"}, "from_the_chosen_site_Å": 1.45, "film's_change": {"furthest_move": "O by 0.80 Å", "move_over_0.5_Å": "4 O", "bonds_broken": "1 In–O and 1 Ga–O", "bonds_made": "1 In–O and 1 Ga–O"}, "atoms_within_3.5_Å_xyz": "H 0.00 0.00 0.00; Ga -0.87 -0.68 1.07; O -0.30 1.89 -1.90; O -2.18 -1.74 0.31; O -0.11 -1.35 2.57; In 0.32 2.41 1.81; O -2.22 0.30 2.04; Ga -1.92 2.14 -0.99; O 2.77 -0.81 0.99; Ga 0.18 0.57 -3.09; O 1.65 -0.43 -2.67; O -2.89 0.62 -1.14; O -1.62 2.82 0.75; O 2.82 1.61 -0.84; In 2.89 1.27 1.31", "H's_wavenumbers_cm⁻¹": [2012, 646, 508], "trapped_electrons'_Kohn–Sham_level_eV": {"r²SCAN": -0.17, "HSE06": -0.73, "DD-PBE0": -1.59, "HISS": -1.22, "HSE06, relaxed": -0.81}, "formation_energy_eV": {"r²SCAN": 4.13, "HSE06": 3.79, "DD-PBE0": 3.43, "HISS": 3.8, "HSE06, relaxed": 3.75}, "of_which_the_images'_correction_in_r²SCAN_eV": 0.12, "to_add_for_a_free_energy_eV": {"for its O, against 0.2 bar of O₂": {"100 °C": -0.39}, "for its H, against 0.05 bar of H₂": {"100 °C": 0.31}, "note": "Those two gases can't be in equilibrium together. In H₂, water sets a far lower potential for O, which wasn't calculated."}}], "level_(+1/−1)_from_the_conduction_edge_eV": {"r²SCAN": 0.57, "HSE06": 0.38, "DD-PBE0": -0.01, "HISS": 0.13, "HSE06, relaxed": 0.35}, "that_level_with_the_lower_forms_one_hop_away_eV": {"r²SCAN": 0.7, "HSE06": 0.52, "DD-PBE0": 0.09, "HISS": 0.12, "HSE06, relaxed": 0.49}, "stable_charge_at_the_conduction_edge,_before_any_hop": {"r²SCAN": "+1", "HSE06": "+1", "DD-PBE0": "−1", "HISS": "+1", "HSE06, relaxed": "+1"}, "those_methods_agree_on_it": false, "formation_energy_of_this_site's_vacancy_with_no_H,_before_any_settling_elsewhere,_by_charge_eV": {"+2": {"r²SCAN": 3.96, "HSE06": 4.28, "DD-PBE0": 5.18, "HISS": 5.43, "HSE06, relaxed": 4.33}, "0": {"r²SCAN": 3.44, "HSE06": 3.26, "DD-PBE0": 3.32, "HISS": 3.66, "HSE06, relaxed": 3.24}}, "energy_of_filling_it_from_H₂,_for_each_H,_with_electrons_at_the_conduction_edge_eV": {"from charge 0 to +1": {"r²SCAN": -0.45, "HSE06": -0.23, "DD-PBE0": 0.14, "HISS": -0.11, "HSE06, relaxed": -0.19}, "from charge +2 to +1": {"r²SCAN": -0.97, "HSE06": -1.26, "DD-PBE0": -1.73, "HISS": -1.88, "HSE06, relaxed": -1.28}}, "notes": ["At charge 0, the program warns of unconfirmed_state in HSE06 and DD-PBE0.", "At charge 0, relaxing in HSE06 led to another structure, with a move of 0.6 Å, so that has no value.", "At charge 0, the form given is a separate and much higher structure, and not the lowest charge's form with one electron fewer, so no level is taken from it.", "At charge −1, in r²SCAN, the highest filled level lies over the conduction edge or within 0.3 eV of it, so in a larger cell the band may take its electrons.", "In DD-PBE0, the other charge is the stable one after that hop."], "note_on_the_runs": "A run of rough relaxations has up to four, with the time of all and the steps of the longest.", "run_times": ["rough r²SCAN relaxations of a search, in our DFT code, 12 runs (168 atoms): 43 to 409 s each on 8 vCPUs (AMD EPYC, Intel Xeon).", "relaxations with a learned potential, and not DFT, 2 runs (168 atoms): 4 to 6 s each on one shared H100.", "rough r²SCAN relaxations of a search, in our DFT code, 33 runs (168 atoms): 96 to 3,493 s each on 4 vCPUs (AMD EPYC, Intel Xeon).", "r²SCAN relaxation and single point, in our DFT code, 3 runs (168 atoms): 187 to 677 s each on 8 vCPUs (AMD EPYC).", "single points in HSE06, DD-PBE0, HISS, with the search for lower states, in our DFT code, 2 runs (168 atoms): 38 s each on one H200.", "HSE06 relaxation and single point, in our DFT code, 2 runs (168 atoms): 22 to 26 s each on one H200.", "r²SCAN force constants by finite differences, in our DFT code, 3 runs (168 atoms): 189 to 263 s each on 8 vCPUs (AMD EPYC).", "single points in HSE06, DD-PBE0, HISS, with the search for lower states, in our DFT code, 2 runs (168 atoms): 53 to 187 s each on one H100.", "HSE06 relaxation and single point, in our DFT code, 2 runs (168 atoms): 24 to 90 s each on one H100.", "the molecule O₂ in each method, in our DFT code (2 atoms): 69 s on one H200.", "the molecule H₂ in each method, in our DFT code (2 atoms): 52 s on one H200.", "r²SCAN relaxation and single point, in our DFT code (168 atoms): 14 s on one H100.", "single points in r²SCAN, HSE06, DD-PBE0, HISS, with the search for lower states, in our DFT code (168 atoms): 129 s on one H100.", "single points in HSE06, with the search for lower states, in our DFT code (168 atoms): 36 s on one H200."]}